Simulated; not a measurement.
{"formula": "CuAlS2", "space_group": "I-42d", "property": "quasiparticle band gap", "method": {"name": "G₀W₀ from r²SCAN with the DFT code's correction for the incomplete basis, without phonons or spin–orbit coupling, but for the values that name the coupling", "program": "The DFT code, with the basis correction from", "known_error": "In our tests on 40 compounds of Cu, G₀W₀ from r²SCAN with the basis correction and the self-energy's diagonal alone missed 26 measured band gaps by 0.3 eV on average (by 14% in the median) and by 0.8 at worst, and was too wide in 6 and too narrow in 20. It lay from 0.19 eV below to 0.78 eV above the 14 measured optical gaps, which excitons can lower, and differed from them by 7% in the median. Spin–orbit coupling was included in those tests."}, "notes": ["For the gap with spin–orbit coupling, each band edge is moved as the coupling moves it in r²SCAN.", "Excitons absorb light below this gap: by some tens of meV in a covalent semiconductor, by up to several tenths of an eV in an oxide, and by 1 to 4 eV where molecular ions or separate groups, such as NO₂⁻ or VO₄³⁻, hold them."], "structure": {"cell": {"a": 5.294, "c": 10.478}, "sites": [["Cu", "4a", 0, 0, 0], ["Al", "4b", 0, 0, 0.5], ["S", "8d", 0.2568, 0.25, 0.125]], "relaxed_in": "r²SCAN", "starting_structure": "a measured one from the Crystallography Open Database"}, "values": {"band_gap_eV": 3.32, "gap_type": "direct", "valence_top_at": "Γ", "conduction_bottom_at": "Γ", "least_direct_gap_eV": 3.32, "numerical_error_eV": 0.25, "quasiparticle_weight_at_valence_top": 0.72, "quasiparticle_weight_at_conduction_bottom": 0.8, "gap_between_the_same_states_in_r²SCAN_eV": 2.3, "gap_between_the_same_states_with_bare_exchange_eV": 12.3, "band_gap_with_spin_orbit_eV": 3.31, "least_direct_gap_with_spin_orbit_eV": 3.31}, "measured": ["The measured band gap is 3.55 eV, as the free exciton's energy, at 10 or 77 K, by photoluminescence, on a single crystal, taken here to be of the form with space group I-42d (Shirakata et al., Japanese Journal of Applied Physics, 1992).", "A measured gap includes the effects of vibrations and of spin–orbit coupling, which usually narrow it, and an optical one is lower again by the exciton's binding. Where the gap is indirect, a value that isn't said to be direct or indirect may be the lowest direct gap.", "Measured: band gap 3.5 eV (chalcopyrite, 298 K).", "Measured: band gap 3.49 eV (chalcopyrite, 300 K, direct, electroreflectance).", "Measured: band gap 3.45 eV.", "Measured: band gap 3.46 eV (chalcopyrite).", "Measured: band gap 3.5 eV (chalcopyrite, direct)."], "ground_state": {"method": "r²SCAN", "program": "dft", "energy_above_hull_meV_per_atom": 0, "band_gap_eV": 2.28, "magnetic_order": "none"}, "notes_on_the_results": {"notes": ["On 32 k-points, with the screening and the empty bands cut off at 100 eV, G₀W₀'s gap is an unconverged 2.77 eV between the final edge states. Extrapolating the mesh, from 16 and 32 points, changes that by +0.04 eV. The DFT code's own correction for the incomplete basis, taken from two further runs on that finer mesh, one without it and one with it and with the program's own choice of bands and screening cutoff, changes it by +0.51 eV. The numerical error is about ±0.25 eV, mostly from the basis. The basis's share of that error isn't measured for this crystal, but is taken as 40% of the correction, and at least 0.25 eV.", "The compact d levels of Cu converge very slowly with the basis in GW, so where they form a band edge, the gap rests on the DFT code's correction for that basis, and may be off by a few tenths of an eV.", "Spin–orbit coupling changes r²SCAN's gap by under 0.02 eV.", "As is usual, this G₀W₀ takes only the self-energy's diagonal, and linearises the quasiparticle equation. The weights Z are from the runs without the basis correction.", "The DFT code gives the quasiparticle levels and their correction for the basis, and our own scripts extrapolate them in k-points and interpolate them onto a denser mesh of k-points."]}, "run_times": {"this_property": ["G₀W₀@r²SCAN quasiparticle energies with their ground state, 2 runs (8 atoms, 367 bands, 100 eV screening cutoff): 37 s (16 k-points) and 1.7 min (32 k-points) on 4 vCPUs (AMD EPYC).", "r²SCAN single point with band energies, 2 runs (8 atoms, 75 k-points): 4 s (bands at 6 k-points) and 5 s (bands at 1 k-point) on 4 vCPUs.", "G₀W₀@r²SCAN quasiparticle energies without the basis correction, with their ground state (8 atoms, 32 k-points, 367 bands, 100 eV screening cutoff): 19 s on 4 vCPUs (Intel Xeon).", "G₀W₀@r²SCAN quasiparticle energies with the basis correction, with their ground state (8 atoms, 32 k-points, 237 bands, 101 eV screening cutoff): 18 s on 4 vCPUs (Intel Xeon).", "r²SCAN+SOC single point with band energies (8 atoms, 75 k-points, with a search for the band edges): 17 s on 16 vCPUs (AMD EPYC).", "Together these used 17 vCPU-minutes."]}}